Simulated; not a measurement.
{"formula": "BaSrAuBi", "space_group": "F-43m", "property": "band gap", "method": {"name": "HSE06, without phonons or spin–orbit coupling, but for the values that name the coupling", "program": "dft", "known_error": "In our tests on 56 compounds of Tl, Pb or Bi, HSE06 without spin–orbit coupling missed the measured gap by 0.5 eV on average, and was usually too wide."}, "notes": ["HSE06's band edges were sought on its k-mesh, at points where the ground state's bands lie at or near their edges, and where its own levels pointed to a narrower gap. So a place that symmetry doesn't fix is usually taken from those bands, and is only rough.", "The change that spin–orbit coupling makes to the gap is from HSE06 made self-consistent with it.", "In our tests on 16 gaps under 4 eV, HSE06 with the coupling was 0.2 eV narrower than measured on average, and it can be 1 eV narrower in an ionic crystal.", "Coordinates of k are in the reciprocal axes of the conventional cell."], "structure": {"cell": {"a": 8.105}, "sites": [["Ba", "4a", 0, 0, 0], ["Sr", "4b", 0.5, 0.5, 0.5], ["Au", "4c", 0.25, 0.25, 0.25], ["Bi", "4d", 0.75, 0.75, 0.75]], "relaxed_in": "r²SCAN+rVV10", "starting_structure": "a calculated one from the Alexandria database"}, "values": {"band_gap_eV": 0.7, "gap_type": "indirect", "valence_top_at": "L", "conduction_bottom_at": "near k = (0.42, 0, 0)", "least_direct_gap_eV": 1.16, "least_direct_gap_at": "near k = (0.43, 0.02, 0.02)", "band_gap_with_spin_orbit_eV": 0.53, "least_direct_gap_with_spin_orbit_eV": 0.78}, "ground_state": {"method": "r²SCAN+rVV10", "program": "dft", "energy_above_hull_meV_per_atom": 44, "band_gap_eV": 0.67, "band_gap_with_spin_orbit_eV": 0.5, "magnetic_order": "none"}, "notes_on_the_results": {"notes": ["The coupling changes the ground state's gap, and its direct gaps on average, by so little that the bands are taken not to be inverted by it."]}, "run_times": {"this_property": ["HSE06 single point with band energies (4 atoms, 5×5×5 k-mesh, bands at 5 k-points): 20 s on 16 vCPUs (AMD EPYC).", "HSE06+SOC single point with band energies (4 atoms, 5×5×5 k-mesh, bands at 4 k-points): 2.1 min on 16 vCPUs (AMD EPYC).", "Together these used 39 vCPU-minutes."]}}